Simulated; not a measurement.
{"formula": "TlCaTaS4", "space_group": "P2_1/m", "property": "Bader charges", "method": {"name": "r²SCAN+rVV10, with Bader's analysis of the density", "program": "our DFT code", "known_error": "In our tests on over 100 crystals, our DFT code's and VASP's mean charges of an element differed by 0.01 e in the median, and by about 0.3 e at most, in perchlorates, where our DFT code's match a calculation with all the electrons."}, "notes": ["A Bader charge is not an oxidation state: in a salt it's usually smaller, and in an alloy it also counts how the atoms share the space.", "Our own script averages the atoms' charges, and gives any maximum of the density on a bond between two like atoms of a non-metal or metalloid to those atoms.", "The values leave out spin–orbit coupling.", "The remaining notes are on the crystal's structure and ground state.", "The gap in r²SCAN+rVV10 is typically 20 to 30% too narrow, by our tests."], "values": {"mean_charges_e": {"Tl": 0.7, "Ca": 1.55, "Ta": 2.03, "S": -1.07}, "mean_basin_volumes_Å3": {"Tl": 31.2, "Ca": 14.0, "Ta": 13.9, "S": 32.2}}, "structure": {"cell": {"a": 6.731, "b": 6.802, "c": 8.631, "beta": 107.94}, "sites": [["Tl", "2e", 0.2409, 0.25, 0.4376], ["Ca", "2e", 0.2732, 0.25, 0.9466], ["Ta", "2e", 0.7229, 0.25, 0.8206], ["S", "2e", 0.9305, 0.25, 0.0811], ["S", "2e", 0.922, 0.25, 0.6511], ["S", "4f", 0.5012, 0.0087, 0.2203]], "relaxed_in": "r²SCAN+rVV10", "starting_structure": "a calculated one from the Alexandria database"}, "ground_state": {"method": "r²SCAN+rVV10", "program": "our DFT code", "energy_above_hull_meV_per_atom": 70, "magnetic_order": "none"}, "run_times": {"this_property": ["Our DFT code, r²SCAN+rVV10 single point with Bader charges (14 atoms, 96 k-points): 22 s on 16 vCPUs (Intel Xeon)."]}}